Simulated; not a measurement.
{"formula": "Na3YBi2Se6", "space_group": "C2/m", "property": "effective masses", "method": {"name": "r²SCAN+rVV10 without spin–orbit coupling or phonons, as the bare bands' conductivity masses, averaged over each edge's carriers at 300 K", "program": "The DFT code and BoltzTraP2 26.3.1", "known_error": "Without spin–orbit coupling, masses in compounds of Tl, Pb, Bi, Po or At can be far off, and in our tests on two lead chalcogenides were about four times the measured ones or more."}, "notes": ["A carrier's mass is the harmonic mean over directions.", "The distance to the next band is the least at one k-point, among the states within 0.1 eV of the edge.", "Spin–orbit coupling on its heavy atoms can change the masses markedly.", "Coordinates of k are in the reciprocal axes of the conventional cell.", "The remaining notes are on the crystal's structure and ground state.", "Without spin–orbit coupling, the gap in r²SCAN+rVV10 of a compound of Pb, Bi or Po can be far wider than the real one, as it is in PbTe and Bi₂Te₃.", "With spin–orbit coupling a gap in r²SCAN+rVV10 is usually too narrow, so it needn't be nearer the real one than the gap without."], "values": {"electron_mass_mₑ": 0.49, "electron_masses_by_direction_mₑ": {"along b": 0.33, "along a": 0.34, "normal to the ab plane": 8.8}, "electron_density_of_states_mass_mₑ": 1.2, "effective_density_of_conduction_states_at_300_K_per_cm3": 3.2e+19, "conduction_bottom_at": "near k = (0.01, 0, 0.33)", "distance_to_the_next_conduction_band_eV": 0.69, "hole_mass_mₑ": 0.58, "hole_masses_by_direction_mₑ": {"at 4° from a": 0.3, "along b": 0.82, "at 4° from the normal to the ab plane": 1.5}, "hole_density_of_states_mass_mₑ": 1.0, "effective_density_of_valence_states_at_300_K_per_cm3": 2.6e+19, "valence_top_at": "zone-boundary point k = (0, 1, 0)", "distance_to_the_next_valence_band_eV": 0.46}, "structure": {"cell": {"a": 7.217, "b": 12.501, "c": 7.323, "beta": 109.16}, "sites": [["Na", "2a", 0, 0, 0], ["Na", "4g", 0, 0.3284, 0], ["Y", "2d", 0, 0.5, 0.5], ["Bi", "4h", 0, 0.1659, 0.5], ["Se", "4i", 0.2529, 0, 0.7397], ["Se", "8j", 0.2428, 0.3365, 0.7381]], "relaxed_in": "r²SCAN+rVV10", "starting_structure": "a calculated one from the Alexandria database"}, "ground_state": {"method": "r²SCAN+rVV10", "program": "dft", "energy_above_hull_meV_per_atom": 2, "magnetic_order": "none"}, "run_times": {"this_property": ["r²SCAN+rVV10 single point with band energies, 6 runs (12 atoms, 36 k-points): from 8 s (bands at 63 k-points) to 27 s (bands at 320 k-points) on 16 vCPUs, summing to 1.8 min.", "r²SCAN+rVV10 single point with band energies (12 atoms, 36 k-points, bands at 1 k-point): 9 s on 4 vCPUs (AMD EPYC).", "BoltzTraP2, band interpolation and Boltzmann transport (12 atoms, 4 bands, 699 irreducible k-points): 30 s on 4 vCPUs (Intel Xeon).", "Together these used 31 vCPU-minutes."]}}